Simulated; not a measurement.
{"formula": "Cs2HgSb4S8", "space_group": "P-1", "property": "band gap", "method": {"name": "HSE06, without phonons or spin–orbit coupling, but for the values that name the coupling", "program": "dft", "known_error": "In our tests on 150 semiconductors to which it gave 1 to 4 eV, HSE06 missed the measured gap by 0.3 eV on average, and was up to about 1 eV too narrow in ionic ones."}, "notes": ["The change that spin–orbit coupling makes to the gap is from HSE06 made self-consistent with it.", "Coordinates of k are in the reciprocal axes of the conventional cell."], "structure": {"cell": {"a": 7.397, "b": 10.677, "c": 11.761, "alpha": 99.04, "beta": 92.97, "gamma": 92.27}, "sites": [["Cs", "2i", 0.2286, 0.3979, 0.379], ["Cs", "2i", 0.245, 0.9758, 0.6168], ["Hg", "2i", 0.3093, 0.3398, 0.7213], ["Sb", "2i", 0.0966, 0.3271, 0.9943], ["Sb", "2i", 0.2085, 0.7567, 0.2803], ["Sb", "2i", 0.2904, 0.0387, 0.109], ["Sb", "2i", 0.3946, 0.67, 0.9442], ["S", "2i", 0.0117, 0.2565, 0.5808], ["S", "2i", 0.0321, 0.1765, 0.1305], ["S", "2i", 0.1749, 0.5396, 0.8054], ["S", "2i", 0.2437, 0.9921, 0.307], ["S", "2i", 0.2923, 0.1846, 0.883], ["S", "2i", 0.3468, 0.4651, 0.1075], ["S", "2i", 0.4569, 0.7228, 0.4146], ["S", "2i", 0.4734, 0.8067, 0.7981]], "relaxed_in": "r²SCAN+rVV10", "starting_structure": "a measured one from the Crystallography Open Database"}, "values": {"band_gap_eV": 2.5, "gap_type": "indirect, but nearly direct", "valence_top_at": "zone-boundary point k = (0, 0, 0.5)", "conduction_bottom_at": "zone-boundary point k = (0.5, −0.5, 0)", "least_direct_gap_eV": 2.53, "least_direct_gap_at": "zone-boundary point k = (0, 0.5, 0)", "band_gap_with_spin_orbit_eV": 2.47, "gap_type_with_spin_orbit": "indirect", "least_direct_gap_with_spin_orbit_eV": 2.51}, "ground_state": {"method": "r²SCAN+rVV10", "program": "dft", "energy_above_hull_meV_per_atom": 5, "band_gap_eV": 1.96, "band_gap_with_spin_orbit_eV": 1.93, "magnetic_order": "none"}, "run_times": {"this_property": ["HSE06 single point with band energies, 2 runs (30 atoms, 6 k-points): 29 s (bands at 3 k-points) and 50 s (bands at 7 k-points) on 32 vCPUs (AMD EPYC).", "HSE06+SOC single point with band energies (30 atoms, 6 k-points, bands at 3 k-points): 3.8 min on 32 vCPUs (AMD EPYC).", "Together these used 2.7 vCPU-hours."]}}